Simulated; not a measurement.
{"material": "perovskite CaTiO₃ with 1 Pb for Ca in 8 formula units, stress-free", "wanted": "its permittivity, soft modes and gap, as a capacitor's dielectric", "series": ["perovskite CaTiO₃ with 1 M for Ca in 8 formula units, stress-free: M changes", "perovskite ATiO₃ with 1 Pb for A in 8 formula units, stress-free: A changes", "perovskite CaTiO₃ with n times 1 Pb for Ca, with its cations in a quasi-random order, stress-free: the share changes"], "method": "Plane-wave PAW DFT in VASP 6.6.1 (a patched build, r10), at 0 K and without spin, in a neutral periodic cell, Ca₇PbTi₈O₂₄. It has a cutoff of 600 eV, mostly the GW potentials, a correction for Pulay stress, and 8 k-points, moved a quarter of a step off Γ. The learned potential PET-MAD searched for distortions from 34 shaken starts, and PBEsol relaxed its lowest 3 minima and went on from the lowest. Each functional relaxed the atoms and the lattice itself, and went on downhill wherever a vibration at Γ was unstable, alone or with a strain, whose stiffness was taken from the learned potential. So only distortions with this cell's period were tried. Force constants are by central differences: along all 117 directions in PBEsol, and along the soft and polar ones (22 in r²SCAN+rVV10 and 27 in the LDA) in the others, with PBEsol's between the rest. Optical permittivities and Born charges are by perturbation theory, which VASP doesn't have for meta-GGAs. So each permittivity that is labelled r²SCAN+rVV10 has that functional's structure and forces, but PBEsol's optical part and Born charges on that structure. For fields of 1 MV/cm, the atoms are relaxed at fixed strain under the field's forces on their zero-field Born charges, with the symmetry that the field leaves. Gaps are on a finer mesh through Γ. A hybrid's is for the r²SCAN+rVV10 structure, as PBEsol's gap there plus the hybrid's change from it on a coarse mesh. The dielectric-dependent hybrid is PBE0 with its share of exact exchange set to 1 over PBEsol's mean optical permittivity there.", "definitions": "Permittivities are relative and at fixed strain, for one domain with classical ions at 0 K, and have no part from moving walls, hopping defects or carriers. a, b and c are the conventional axes of the ideal perovskite structure, as this cell deforms them. Where it shears them, values along a, b and c are along the three perpendicular directions that lie nearest to them. A mean is a third of the trace. A numerical range is for every force constant being 0.1 eV/Å² stiffer or softer, and a permittivity is given as over a value where a direction that carries a dipole is too flat to resolve. The permittivity between two fields is the change in electric displacement over the change in field, each applied to the relaxed cell. An axis's soft mode is the lowest transverse vibration that gives at least a tenth of the ions' permittivity along it, or else the one that gives most. Where several give about a tenth, a slight change in the forces can change which that is. A negative frequency is an imaginary one. A polar distortion is one that allows a polarisation which the ions on their ideal sites wouldn't, and may be only a dopant's off-centring. Shifts are from the nearest ideal sites, less the anions' mean shift. Their polarisation has no part from the electrons, and includes that of the atoms that move around a dopant or vacancy, which isn't ferroelectricity. Space groups hold within 0.012 Å, and coordinations are Hoppe's effective ones. A cell's framework is the bonds of the cations on Ti's sites, up to 1.3 times each one's mean length. The cell counts as its phase while it keeps most of the ideal framework's bonds, gains few others, and keeps roughly its shape, so it may be tilted, distorted, or rebuilt around a dopant.", "known_errors": ["Against measurements, where the first method is judged by marks that were set beforehand. In these checks alone, a cell with any polar distortion counts as having a 1/ε of 0, since none of the measured crystals is ferroelectric.", "1/ε of titanates and KTaO₃ at room temperature, in r²SCAN+rVV10, PBEsol and the LDA: 5 values are off by a mean 46%, 61% and 32%, or with signs −43%, −61% and −12% (mark 20%). That misses. Scored again afterwards, with each polar cell's own permittivity: 5 values are off by a mean 36%, 42% and 32%, or with signs −33%, −41% and −12%.", "1/ε of rutile, titanates and BaZrO₃ under 50 K, in r²SCAN+rVV10, PBEsol and the LDA: 6 values are off by a mean 32%, 49% and 31%, or with signs −27%, −49% and −2.7% (mark 20%). That misses.", "1/ε between undoped oxides or their axes, in r²SCAN+rVV10, PBEsol and the LDA: 20 changes are off by 23%, 24% and 26% of their mean size (mark 50%); the sign is right in 20, 20 and 20 of 20 (mark 80%). That passes. Scored again afterwards, with each polar cell's own permittivity: 20 changes are off by 24%, 26% and 26% of their mean size; the sign is right in 20, 19 and 20 of 20.", "1/ε with doping or alloying, in rutile, perovskites and MgO, where Al in rutile has only a sign, in r²SCAN+rVV10, PBEsol and the LDA: 7 changes are off by 132%, 122% and 136% of their mean size (mark 50%); the sign is right in 8, 5 and 7 of 10 (mark 80%). That misses. Scored again afterwards, with each polar cell's own permittivity: 7 changes are off by 62%, 72% and 63% of their mean size; the sign is right in 8, 6 and 7 of 10.", "Whether a crystal, alloy or strained film is ferroelectric when cold, in r²SCAN+rVV10, PBEsol and the LDA: it's right in 17, 15 and 17 of 19 (mark 80%). That passes.", "SrTiO₃'s permittivity between ±1 MV/cm at room temperature, from a fit that is probably extrapolated, and which of two directions in rutile a field lowers more, in r²SCAN+rVV10, PBEsol and the LDA: 1 value is off by 39%, 54% and 17%, or with signs 39%, 54% and 17% (mark 30%); the sign is right in 1, 1 and 1 of 1 (mark 100%). That misses.", "Undoped oxides' soft modes at room temperature, in r²SCAN+rVV10, PBEsol and the LDA: 11 values are off by a mean 17%, 27% and 15%, or with signs −14%, −27% and −9% (mark 15%). That misses.", "Undoped oxides' lattice constants at room temperature, in r²SCAN+rVV10, PBEsol and the LDA: 12 values are off by a mean 0.2%, 0.3% and 1.2%, or with signs −0.2%, −0.3% and −1.2% (mark 0.5%). That passes.", "Undoped oxides' optical permittivity, which for the first method is PBEsol's on its structure, in r²SCAN+rVV10, PBEsol and the LDA: 7 values are off by a mean 15%, 16% and 15%, or with signs 15%, 16% and 15% (mark 10%). That misses.", "Undoped oxides' gaps, mostly optical ones, in HSE06, the dielectric-dependent hybrid, r²SCAN+rVV10, PBEsol and the LDA: 18 values are off by a mean 8%, 6%, 29%, 42% and 40%, or with signs −2.6%, 3.0%, −29%, −42% and −40% (mark 10%); 11 changes are off by 38%, 20%, 38%, 48% and 43% of their mean size (mark 50%); the sign is right in 10, 11, 10, 9 and 10 of 11 (mark 80%). That passes.", "Undoped CaTiO₃'s permittivity in r²SCAN+rVV10 is about 290 to 590 along its axes, against a measured 170 at room temperature (quoted by Železný and others).", "A ferroelectric cell's permittivity is that of one frozen domain. So a dopant or strain that makes it more polar can lower it here, and yet raise it at room temperature, by bringing the Curie point nearer. No such permittivity has a check against measurements.", "A finer k-mesh moved a soft mode's force constant by up to 0.1 eV/Å² in rutile, anatase and SrTiO₃, which is about 3% of a permittivity of 100, and 30% of one of 1,000. Equivalent axes can differ by as much. Four cases were repeated whole on finer meshes, which moved their gaps by under 1%.", "In the first 63 repeats in Quantum ESPRESSO, with other potentials, PBEsol's 1/ε differed by a median 3%. Soft crystals differed more: KTaO₃'s permittivity was about 330 here and 2,500 there, and BaO's 109 and 75.", "A doped cell is one arrangement, and not an average over them. So the arrangement, and the cell's shape, can decide the sign of a change, and of a trend with the share.", "The learned potential slightly favours polar forms. Of the first 135 cells that were searched again from another seed, two ended lower, by 1 and 4 meV per formula unit. "], "doubts": ["Some of these results are doubtful; see the notes after them."], "static_permittivity_along_a_b_c": {"r²SCAN+rVV10": [286, 355, 158], "PBEsol": [226, 470, 164], "LDA": [302, 213, 159]}, "mean_static_permittivity": {"r²SCAN+rVV10": 266, "PBEsol": 287, "LDA": 225}, "principal_static_permittivities": {"r²SCAN+rVV10": [153, 292, 355], "PBEsol": [149, 241, 470], "LDA": [159, 213, 303]}, "optical_permittivity_along_a_b_c": {"PBEsol on the r²SCAN+rVV10 structure": [6.46, 6.53, 6.42], "PBEsol": [6.42, 6.52, 6.4], "LDA": [6.58, 6.59, 6.53]}, "along b (the most polarisable axis in PBEsol)": {"static_permittivity's_numerical_range": {"r²SCAN+rVV10": [311, 414], "PBEsol": [395, 580], "LDA": [197, 233]}, "permittivity_between_fields_of_±1_MV_per_cm": {"r²SCAN+rVV10": 192, "PBEsol": 205, "LDA": 156}, "polarisation_gained_in_each_field_uC_per_cm2": {"r²SCAN+rVV10": [16.92, 16.92], "PBEsol": [18.1, 18.1], "LDA": [13.72, 13.72]}, "energy_stored_in_each_field_J_per_cm3": {"r²SCAN+rVV10": [6.58, 6.58], "PBEsol": [6.66, 6.66], "LDA": [5.99, 5.99]}}, "soft_mode_along_a_b_c_per_cm": {"r²SCAN+rVV10": [83, 75, 109], "PBEsol": [92, 65, 107], "LDA": [84, 85, 111]}, "its_share_of_the_ions'_permittivity": {"r²SCAN+rVV10": [0.31, 0.65, 0.42], "PBEsol": [0.78, 0.82, 0.45], "LDA": [0.36, 0.16, 0.19]}, "the_cell's_lowest_and_highest_optical_vibration_per_cm": {"PBEsol": [65, 798]}, "gap_eV": {"r²SCAN+rVV10": 2.17, "PBEsol": 1.84, "LDA": 1.7, "HSE06": 3.08, "dielectric-dependent hybrid": 3.07}, "dielectric-dependent_hybrid's_share_of_exact_exchange": 0.155, "space_group": {"r²SCAN+rVV10": "Pm, with a polar distortion", "PBEsol": "Pm, with a polar distortion", "LDA": "Pm, with a polar distortion"}, "a_b_c_A": {"r²SCAN+rVV10": [3.828, 3.82, 3.836], "PBEsol": [3.825, 3.812, 3.832], "LDA": [3.785, 3.777, 3.794]}, "angles_deg": {"r²SCAN+rVV10": [90.0, 90.7, 90.0], "PBEsol": [90.0, 90.8, 90.0], "LDA": [90.0, 90.9, 90.0]}, "volume_per_formula_unit_A3": {"r²SCAN+rVV10": 56.08, "PBEsol": 55.88, "LDA": 54.23}, "mean_polar_shift_of_Ti_along_a_b_c_A": {"r²SCAN+rVV10": [-0.044, 0.0, 0.048], "PBEsol": [-0.054, 0.0, 0.051], "LDA": [-0.018, 0.0, 0.031]}, "polarisation_of_the_ions'_shifts_by_formal_charges_uC_per_cm2": {"r²SCAN+rVV10": 10.6, "PBEsol": 11.9, "LDA": 6.4}, "mean_angle_at_the_anions_that_join_octahedra_deg": {"r²SCAN+rVV10": 156.0, "PBEsol": 155.4, "LDA": 154.8}, "what_explains_them_in_r²SCAN+rVV10": {"by_element": {"Ca": {"mean_bond_A": 2.486, "shortest_bond_A": 2.332, "coordination": 7.9, "largest_shift_A": 0.28, "mean_PBEsol_born_charge_along_a_b_c_e": [2.47, 2.46, 2.53]}, "Pb": {"mean_bond_A": 2.626, "shortest_bond_A": 2.441, "coordination": 8.9, "largest_shift_A": 0.08, "mean_PBEsol_born_charge_along_a_b_c_e": [3.82, 3.43, 3.09]}, "Ti": {"mean_bond_A": 1.953, "shortest_bond_A": 1.899, "coordination": 5.9, "largest_shift_A": 0.08, "mean_PBEsol_born_charge_along_a_b_c_e": [6.81, 7.0, 6.83]}, "O": {"largest_shift_A": 0.45, "mean_PBEsol_born_charge_along_a_b_c_e": [-3.15, -3.19, -3.15]}}, "framework's_bonds": {"ideal": 48, "lost": 0, "new": 0}, "valence_edge": {"over_the_mean_potential_at_the_oxygen_cores_eV": 122.6, "elements'_shares": {"O": 0.69, "Pb": 0.26, "Ti": 0.05}}, "conduction_edge": {"over_the_mean_potential_at_the_oxygen_cores_eV": 124.76, "elements'_shares": {"Ti": 0.94}}}, "changes": {"from": "perovskite CaTiO₃, stress-free", "1000 over the mean static permittivity": {"r²SCAN+rVV10": 1.8, "PBEsol": 3.3, "LDA": -0.8, "methods_agree_on_the_sign": "no", "note": "In PBEsol this change is only an estimate, since a direction in the cell that it's compared with is too flat to resolve. With a force constant of 0.02 eV/Å² there, 1000 over that cell's permittivity is 0.2, but it could be from 0 to 0.9."}, "the permittivity between fields of ±1 MV/cm along the most polarisable axis": {"r²SCAN+rVV10": 1.0, "PBEsol": -3.0, "LDA": 7.0, "methods_agree_on_the_sign": "too close to tell"}, "the gap, in eV": {"r²SCAN+rVV10": -0.67, "PBEsol": -0.59, "LDA": -0.72, "HSE06": -0.89, "dielectric-dependent hybrid": -0.79, "methods_agree_on_the_sign": "yes"}}, "r²SCAN+rVV10_structure": {"cell_A": [[7.656, 0.0, -0.045], [0.0, 7.64, 0.0], [-0.045, 0.0, 7.671]], "fractional_positions": {"Ca": "0.0229 0.0000 0.9857; 0.9755 0.5000 0.0157; 0.9816 0.5000 0.5249; 0.5112 0.0000 0.9808; 0.5191 0.0000 0.4849; 0.4822 0.5000 0.0280; 0.4787 0.5000 0.5161", "Pb": "0.0084 0.0000 0.4901", "Ti": "0.2458 0.2523 0.2527; 0.2506 0.2531 0.7568; 0.2458 0.7477 0.2527; 0.2506 0.7469 0.7568; 0.7454 0.2523 0.2512; 0.7437 0.2516 0.7546; 0.7454 0.7477 0.2512; 0.7437 0.7484 0.7546", "O": "0.2929 0.2165 0.9986; 0.0011 0.2156 0.2035; 0.2878 0.0000 0.2844; 0.2171 0.2941 0.4976; 0.0032 0.2888 0.7857; 0.2175 0.0000 0.7327; 0.2929 0.7835 0.9986; 0.0011 0.7844 0.2035; 0.2208 0.5000 0.2003; 0.2171 0.7059 0.4976; 0.0032 0.7112 0.7857; 0.3027 0.5000 0.7788; 0.7090 0.2883 0.9976; 0.5012 0.2940 0.2845; 0.7039 0.0000 0.2235; 0.7801 0.2248 0.4978; 0.5022 0.2105 0.7091; 0.7811 0.0000 0.7928; 0.7090 0.7117 0.9976; 0.5012 0.7060 0.2845; 0.7996 0.5000 0.2725; 0.7801 0.7752 0.4978; 0.5022 0.7895 0.7091; 0.7223 0.5000 0.7092"}}, "notes_on_the_results": {"doubts": ["In r²SCAN+rVV10, PBEsol and the LDA the cell is polar, so its permittivity may be a frozen ferroelectric's, and far from that at room temperature."]}, "run_times": ["a search with the learned potential PET-MAD, 3 runs (20 to 40 atoms): 76 to 173 s each on 16 vCPUs (AMD EPYC).", "PBEsol relaxation in VASP, 4 runs (40 atoms): 355 to 603 s each on 32 vCPUs (AMD EPYC).", "PBEsol forces on displaced atoms in VASP, 8 runs (40 atoms): 1,256 to 2,960 s each on 32 vCPUs (AMD EPYC, Intel Xeon).", "r²SCAN+rVV10 relaxation in VASP (40 atoms): 908 s on 32 vCPUs (AMD EPYC).", "PBEsol permittivity and Born charges by perturbation theory in VASP, 2 runs (40 atoms): 1,787 to 3,579 s each on 32 vCPUs (AMD EPYC, Intel Xeon).", "r²SCAN+rVV10 forces on displaced atoms in VASP, 6 runs (40 atoms): 524 to 1,410 s each on 32 vCPUs (AMD EPYC).", "r²SCAN+rVV10 relaxation under constant forces in VASP, 3 runs (40 atoms): 789 to 1,606 s each on 32 vCPUs (AMD EPYC).", "r²SCAN+rVV10 levels on a fine mesh in VASP (40 atoms): 801 s on 32 vCPUs (Intel Xeon).", "PBEsol relaxation under constant forces in VASP (40 atoms): 946 s on 32 vCPUs (AMD EPYC).", "PBEsol levels on a fine mesh in VASP, 2 runs (40 atoms): 639 to 664 s each on 32 vCPUs (AMD EPYC).", "LDA relaxation in VASP (40 atoms): 595 s on 32 vCPUs (AMD EPYC).", "LDA forces on displaced atoms in VASP, 3 runs (40 atoms): 986 to 1,721 s each on 32 vCPUs (AMD EPYC).", "LDA permittivity and Born charges by perturbation theory in VASP (40 atoms): 2,344 s on 32 vCPUs (Intel Xeon).", "LDA relaxation under constant forces in VASP (40 atoms): 626 s on 32 vCPUs (AMD EPYC).", "LDA levels on a fine mesh in VASP (40 atoms): 414 s on 32 vCPUs (Intel Xeon).", "HSE06 single point in VASP, 3 runs (20 to 40 atoms): 455 to 748 s each on 32 vCPUs (AMD EPYC, Intel Xeon).", "dielectric-dependent hybrid single point in VASP (40 atoms): 651 s on 32 vCPUs (Intel Xeon).", "PBEsol relaxation in VASP, 4 runs (20 atoms): 95 to 377 s each on 16 vCPUs (AMD EPYC, Intel Xeon).", "PBEsol forces on displaced atoms in VASP, 3 runs (20 atoms): 582 to 895 s each on 16 vCPUs (AMD EPYC).", "r²SCAN+rVV10 relaxation in VASP, 2 runs (20 atoms): 630 to 903 s each on 16 vCPUs (AMD EPYC).", "PBEsol permittivity and Born charges by perturbation theory in VASP, 2 runs (20 atoms): 872 to 1,710 s each on 16 vCPUs (AMD EPYC).", "r²SCAN+rVV10 forces on displaced atoms in VASP, 5 runs (20 atoms): 498 to 1,066 s each on 16 vCPUs (AMD EPYC, Intel Xeon).", "LDA relaxation in VASP, 2 runs (20 atoms): 141 to 854 s each on 16 vCPUs (AMD EPYC).", "LDA forces on displaced atoms in VASP, 3 runs (20 atoms): 151 to 1,448 s each on 16 vCPUs (AMD EPYC).", "PBEsol levels on a fine mesh in VASP, 2 runs (20 atoms): 107 to 129 s each on 16 vCPUs (Intel Xeon)."]}